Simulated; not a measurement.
{"formula": "Hf3Mn2Fe7", "space_group": "R-3m", "property": "Bader charges", "method": {"name": "r²SCAN, with Bader's analysis of the density", "program": "our DFT code", "known_error": "In our tests on over 100 crystals, our DFT code's and VASP's mean charges of an element differed by 0.01 e in the median, and by about 0.3 e at most, in perchlorates, where our DFT code's match a calculation with all the electrons."}, "notes": ["Sites are numbered by element in the order of the structure's list, and are given only where an element's atoms differ by 0.05 e or more.", "A Bader charge is not an oxidation state: in a salt it's usually smaller, and in an alloy it also counts how the atoms share the space.", "Our own script averages the atoms' charges, and gives any maximum of the density on a bond between two like atoms of a non-metal or metalloid to those atoms.", "Electrons between the atoms, as in an electride, count as an atom's unless the density has a maximum there.", "The values leave out spin–orbit coupling.", "The remaining notes are on the crystal's structure and ground state.", "r²SCAN puts the magnetic metals Cr, Fe and Co too low in energy beside many of their compounds, so one that has been made can seem unstable, most of all where that element is among its competing phases.", "r²SCAN can give a metal moments that are too large, or that the real one lacks, and can choose the wrong order."], "values": {"mean_charges_e": {"Hf": 1.42, "Mn": -0.19, "Fe": -0.55}, "charges_of_unlike_sites_e": {"Hf1": 1.46, "Hf2": 1.4}, "mean_basin_volumes_Å3": {"Hf": 14.5, "Mn": 13.7, "Fe": 14.1}}, "structure": {"cell": {"a": 4.93, "c": 24.204}, "sites": [["Hf", "3a", 0, 0, 0], ["Hf", "6c", 0, 0, 0.1417], ["Mn", "6c", 0, 0, 0.334], ["Fe", "3b", 0, 0, 0.5], ["Fe", "18h", 0.1636, 0.8364, 0.2481]], "relaxed_in": "r²SCAN", "starting_structure": "a calculated one from the Alexandria database"}, "ground_state": {"method": "r²SCAN", "program": "our DFT code", "energy_above_hull_meV_per_atom": 91, "magnetic_order": "antiferromagnetic"}, "run_times": {"this_property": ["Our DFT code, r²SCAN single point with Bader charges (24 atoms, 256 k-points, spin-polarised): 99 s on 16 vCPUs (Intel Xeon)."]}}